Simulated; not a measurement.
{"formula": "Mg6SiO8", "space_group": "Fm-3m", "property": "band gap under pressure", "method": {"name": "r²SCAN, from cells of slightly less and more volume with the shape and atoms relaxed, at 0 K", "program": "dft", "known_error": "In our tests of r²SCAN on nine mostly stiff crystals without moments, the gap's dE/d ln V was on average 1.0 eV from the measured one and its dE/dP 7 meV per GPa, though a soft crystal's error per GPa can be many times that."}, "notes": ["The remaining notes are on the crystal's structure and ground state.", "The gap in r²SCAN is typically 20 to 30% too narrow, by our tests."], "values": {"gap_slope_with_pressure_meV_per_GPa": 59.2, "gap_slope_with_log_volume_eV": -9.39, "least_direct_gap_slope_with_log_volume_eV": -9.14, "hydrostatic_bulk_modulus_GPa": 159}, "structure": {"cell": {"a": 8.307}, "sites": [["Mg", "24d", 0, 0.25, 0.25], ["Si", "4a", 0, 0, 0], ["O", "8c", 0.25, 0.25, 0.25], ["O", "24e", 0.2188, 0, 0]], "relaxed_in": "r²SCAN", "starting_structure": "a calculated one from the Alexandria database"}, "ground_state": {"method": "r²SCAN", "program": "dft", "energy_above_hull_meV_per_atom": 45, "band_gap_eV": 5.86, "magnetic_order": "none"}, "notes_on_the_results": {"notes": ["With 2% less and more volume (steps of 0.02 in ln V), and the shape and atoms relaxed, the pressure changes by +3.30 and −3.04 GPa, which is a bulk modulus of 159 GPa.", "The r²SCAN gap changes by +189 meV when squeezed and by −187 meV when stretched, so dE/d ln V is −9.39 eV and dE/dP is 59.2 meV per GPa.", "The least direct gap changes by +184 meV when squeezed and by −182 meV when stretched, so its dE/d ln V is −9.14 eV and its dE/dP is 57.6 meV per GPa."]}, "run_times": {"this_property": ["r²SCAN relaxation in a fixed cell, 3 runs (15 atoms, 7×7×7 k-mesh): from 3 s (1 step) to 6 s (3 steps) on 16 vCPUs (AMD EPYC), summing to 14 s.", "r²SCAN single point with band energies, 3 runs (15 atoms, 4×4×4 k-mesh, bands at 24 k-points): 5 s each on 4 vCPUs (AMD EPYC), summing to 15 s.", "Together these used 4.7 vCPU-minutes."]}}